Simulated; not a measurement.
{"formula": "Cs3KCdCl6", "space_group": "R-3c", "property": "spin–orbit splittings at the band edges", "method": {"name": "r²SCAN with spin–orbit coupling", "program": "dft", "known_error": "In our tests on 11 semiconductors with no atom heavier than tellurium, r²SCAN's split-off energies were typically 5% under the measured ones (in Carrier and Wei, arXiv:cond-mat/0403409), while its gaps are usually too narrow, and its spin splittings have had only one test against measurement (Sakano et al., arXiv:1205.3005)."}, "notes": ["The bands, and so the gap, were made self-consistent with spin–orbit coupling, with no atom moved.", "The crystal has an inversion, which with time reversal keeps every level twofold, so no band's spins are split.", "Coordinates of k are in the reciprocal axes of the conventional cell.", "The remaining notes are on the crystal's structure and ground state.", "The gap of a halide in r²SCAN+rVV10 is typically 25 to 35% too narrow, by our tests."], "values": {"r²SCAN_gap_without_the_coupling_eV": 4.88, "r²SCAN_gap_with_the_coupling_eV": 4.87, "valence_top_at": "near k = (0, 0, 1)", "conduction_bottom_at": "Γ", "valence_spin_splitting_meV": 0, "valence_spin_splitting_coefficient_α_eV_Å": 0, "conduction_spin_splitting_meV": 0, "conduction_spin_splitting_coefficient_α_eV_Å": 0}, "structure": {"cell": {"a": 12.933, "c": 15.226}, "sites": [["Cs", "18e", 0.3722, 0, 0.25], ["K", "6a", 0, 0, 0.25], ["Cd", "6b", 0, 0, 0], ["Cl", "36f", 0.0225, 0.1755, 0.396]], "relaxed_in": "r²SCAN+rVV10", "starting_structure": "a guess, made by putting other elements into another crystal's structure, and relaxing or resizing it with learned potentials"}, "ground_state": {"method": "r²SCAN+rVV10", "program": "dft", "energy_above_hull_meV_per_atom": 0, "magnetic_order": "none"}, "notes_on_the_results": {"notes": ["Without the coupling, neither edge is a threefold level that lies clear of the other bands, so no split-off energy is given."]}, "run_times": {"this_property": ["r²SCAN single point, 2 runs (22 atoms): 21 s (3×3×3 k-mesh) and 34 s (54 k-points) on 4 vCPUs (Intel Xeon).", "r²SCAN single point with band energies, 2 runs (22 atoms, 3×3×3 k-mesh): 11 s (bands at 9 k-points) and 17 s (bands at 28 k-points) on 16 vCPUs (Intel Xeon).", "r²SCAN+SOC single point with band energies (22 atoms, 3×3×3 k-mesh, with a search for the band edges over many further k-points): 24 s on 16 vCPUs (Intel Xeon).", "Together these used 18 vCPU-minutes."]}}